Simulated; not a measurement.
{"formula": "Sr5Ag", "space_group": "C2/m", "property": "plasma frequency and Fermi velocity", "method": {"name": "r²SCAN", "program": "The DFT code and BoltzTraP2 26.3.1", "known_error": "In our tests on 28 metals, its plasma frequencies missed the measured ones by 13% in the median and were mostly too high, most of all in the magnets Fe and FeSn, at 1.7 and 2.6 times the measured."}, "notes": ["BoltzTraP2 interpolated the bands from 551 irreducible k-points. The sums over the Fermi surface are at 300 K, without spin–orbit coupling. The plasma frequency is Drude's, unscreened. All electrons are taken to have one mean free path λ, which isn't calculated. Correlations that make electrons heavier are left out.", "These are the figures of the magnetic order that is given, and can change much with that order."], "structure": {"cell": {"a": 14.343, "b": 4.144, "c": 10.347, "beta": 112.22}, "sites": [["Sr", "2a", 0, 0, 0], ["Sr", "4i", 0.3251, 0, 0.2127], ["Sr", "4i", 0.3795, 0, 0.6219], ["Ag", "2c", 0, 0, 0.5]], "relaxed_in": "r²SCAN", "starting_structure": "a calculated one from the Alexandria database"}, "values": {"plasma_frequency_eV": 2.14, "rms_fermi_velocity_1e5_m_per_s": 3.48, "resistivity_times_mean_free_path_1e-16_ohm_m2": 42.7, "lowest_plasma_frequency_eV": 1.57, "highest_plasma_frequency_eV": 2.48, "resistivity_times_mean_free_path_along_best_axis_1e-16_ohm_m2": 34.7, "resistivity_times_mean_free_path_along_worst_axis_1e-16_ohm_m2": 59.2}, "ground_state": {"method": "r²SCAN", "program": "dft", "energy_above_hull_meV_per_atom": null, "magnetic_order": "antiferromagnetic", "kind_of_order_is_decided_in_this_method": false}, "notes_on_the_results": {"notes": ["The plasma frequency is 2.48 eV along b, 2.25 at 9° from c and 1.57 at 9° from the normal to the bc plane, with a root mean square of 2.14. On their own k-mesh, these sums have 0.68 states per eV and atom at the Fermi level.", "The resistivity times λ is 34.7 × 10⁻¹⁶ Ω m² along b, 40.9 at 12° from c and 59.2 at 12° from the normal to the bc plane, with a harmonic mean of 42.7.", "The remaining notes are on the crystal's structure and ground state.", "The magnetic order is undecided, since the lowest states are too close to rank with confidence. The spin density's absolute value adds up to 2.40 μB per formula unit, and the moments within atomic spheres, without their signs, to 0.07. Before it's relaxed, this state lies 18.2 meV per atom below the one without spin. DFT often gives a metal weak moments that the real one lacks, so this one's may not be real.", "The lowest ferrimagnetic state lies 1.6 meV per atom above this one, with the full k-points and before either is relaxed.", "The energy above the hull has no value, since the competing phases weren't searched for spins that no one atom holds, which could lower them too. Another structure of this formula, one from Alexandria in space group P4/mmm, lies 24 meV per atom below the crystal's state without spin."]}, "run_times": {"this_property": ["r²SCAN single point with band energies, 5 runs (6 atoms, 288 k-points, spin-polarised): from 5.8 min (bands at 85 k-points) to 14 min (bands at 320 k-points) on 4 vCPUs (Intel Xeon), summing to 52 min.", "BoltzTraP2, band interpolation and Boltzmann transport, 3 runs (6 atoms, 12 bands): from 5 s (85 irreducible k-points) to 5 s (551 irreducible k-points) on 4 vCPUs, summing to 15 s.", "Together these used 3.5 vCPU-hours."]}}